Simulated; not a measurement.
{"material": "amorphous SiO₂/largely crystalline HfO₂ with an oxide layer of 50% Ga and 50% Gd", "family": "dipole layers between amorphous silica and largely crystalline hafnia", "design": {"dopant": "Ga", "codopant": "Gd", "share": 50}, "added_cations_1e14_per_cm2": {"Ga": 3.63, "Gd": 3.63}, "method": "Learned potentials made this structure. NEP89 quenched the two films, and PET-MAD relaxed them, and then, with every mass set to 25 u, melted the middle of the stack at 5000 K, held it at 3200 K for 4.5 ps, cooled it to 1400 K in 9 ps and then to 100 K, and relaxed it. r²SCAN in VASP at 420 eV (PAW, Γ point, dipole correction) then relaxed it for up to 12 steps, towards 0.12 eV/Å. Atoms tagged 0 stayed where the potentials put them, and those tagged 2 moved as one body. A threshold shift is the vacuum step of a blank, which is the same stack with a layer of HfO₂, less this stack's. The learned potential is poor for open 4f shells, so it melted Y in place of Gd, and only the DFT relaxation tells the two apart. There Gd is trivalent, with its 4f electrons held in the core, so their levels are left out of the gap. Our DFT code has no PAW file of Eu, Gd or Yb with 4f in the core, so VASP calculated these cells. The undoped ones are our DFT code's.", "check_against_measurements": "This method missed its check: for six elements, differences between mean shifts were 0.32 V off, where 0.25 was allowed and predicting no change gives 0.44. That supports a large change's direction, and not its size. The other quantities are unchecked. No measured shift was compared for Ga. Measured with Gd alone, in other stacks: about −0.35 V from a cap of unknown dose, though +0.11 V without the gate's silicon overlayer (Caraveo-Frescas et al., Applied Physics Letters, 2012).", "limits": "There is no silicon channel, gate metal or fixed charge, and the layer was put at the interface by hand. The potentials have no explicit long-range electrostatics. PET-MAD's energies favour large dipoles more than r²SCAN's do, so it probably exaggerates differences between layers. The slab's free faces can set its gap. The melt's height is fixed by an assumed volume for each oxide, which the added thickness mostly repeats.", "note": "This is one small glass. Its step scatters from glass to glass by 0.6 to 1.2 V, depending on the layer, so only the mean of many is a prediction. A state's shares are of its weight inside VASP's PAW spheres, and another division would give other shares.", "zero_of_the_shifts": "The blank only adds HfO₂ to HfO₂, which should shift nothing, yet its vacuum step lies 0.26 ± 0.05 V from that of the stack with no layer, for an unknown cause. So the zero of these shifts is unsure by about that much, and those from the blank were mostly more negative than the measured ones. This layer's mean shift is negative from the blank and positive from the stack with no layer, so the calculation doesn't show which way it moves a threshold.", "threshold_shift_of_all_cells_V": {"mean": -0.247, "standard_error": 0.072, "cells": 127, "mean_from_the_stack_with_no_layer": 0.017}, "r2SCAN": {"vacuum_step_hafnia_less_silica_eV": -1.765, "slab_gap_eV": 4.104, "highest_filled_state_shares": {"Si": 0.0, "O": 0.91, "Hf": 0.03, "Gd": 0.06, "Ga": 0.0}, "lowest_empty_state_shares": {"Si": 0.0, "O": 0.14, "Hf": 0.85, "Gd": 0.0, "Ga": 0.0}, "threshold_shift_V": 0.524, "largest_force_left_eV_per_angstrom": 0.224, "dopants": {"Ga": {"effective_coordination_number": 4.07, "oxygen_bond_angstrom": 1.873, "share_of_its_oxygens_on_Si": 0.38, "share_of_its_oxygens_on_Hf": 0.69}, "Gd": {"effective_coordination_number": 5.95, "oxygen_bond_angstrom": 2.348, "share_of_its_oxygens_on_Si": 0.4, "share_of_its_oxygens_on_Hf": 0.7}}, "Si_O_Si_bridges": 40, "oxygens_on_one_Si": 16, "O_O_bonds": 0}, "structure_from_the_learned_potentials": {"cell_angstrom": [10.5, 10.5, 29.0], "elements": "Si Si O O O O Si Si O Si Si Si O O Si O O O O O Si Si Si O Si Si O O Si Si O Si O O O O O Si Si O O O O O O O O O O O Si O Si O O O Si O O O Si O O O O O O O O Si Si O O O O O Hf Hf Hf O O O Hf O O O O O Hf O Hf O Hf O O O O Hf O O Hf O Hf Hf Hf O O Hf Hf O Hf O O O O O Hf O O O O O Hf Hf Hf O Hf O Hf O O O O O O Hf O O O O O Hf O Hf Gd Gd O O O Ga Gd O Ga O O O Gd O Ga O Ga O O O", "tags": "11101110100010000010101010011111000100001110011001001010010111100110010111211111121212222121212112221222111211222212111221212112221111222222112111111111111111111111", "positions_angstrom": [[0.187, 0.336, 11.126], [8.233, 0.961, 9.277], [1.785, 5.654, 9.572], [2.651, 1.291, 7.294], [3.605, 9.281, 11.305], [6.764, 6.226, 11.993], [4.721, 9.691, 12.423], [8.625, 1.405, 6.185], [7.148, 3.26, 13.601], [2.862, 2.906, 7.224], [1.826, 6.92, 8.577], [10.411, 3.842, 6.135], [5.475, 0.589, 12.029], [6.499, 3.457, 7.458], [7.624, 4.631, 7.502], [4.256, 3.054, 6.303], [7.015, 5.874, 6.678], [8.949, 10.359, 5.762], [5.876, 8.557, 12.443], [7.37, 8.236, 5.636], [9.36, 9.316, 13.445], [3.783, 0.12, 7.332], [3.021, 4.661, 9.873], [3.461, 9.398, 6.3], [7.172, 7.769, 11.857], [7.291, 8.768, 8.842], [8.755, 1.414, 7.828], [8.963, 5.117, 14.419], [0.553, 2.287, 13.238], [7.638, 3.9, 10.432], [0.94, 2.627, 20.006], [4.831, 5.305, 16.269], [2.096, 7.242, 5.431], [6.136, 8.044, 7.952], [7.091, 1.838, 5.698], [5.943, 6.426, 15.94], [9.135, 4.276, 7.048], [0.604, 6.722, 5.919], [6.324, 7.329, 6.489], [3.176, 3.6, 8.683], [3.652, 2.429, 13.273], [0.275, 1.851, 11.713], [7.811, 2.337, 10.008], [7.843, 4.937, 9.066], [9.776, 2.42, 5.553], [7.466, 8.091, 10.288], [1.783, 8.267, 9.482], [1.421, 3.504, 6.718], [3.222, 7.095, 7.754], [8.656, 4.226, 11.689], [3.409, 7.758, 6.276], [8.639, 8.682, 7.883], [8.559, 4.006, 13.344], [4.869, 7.239, 5.767], [4.153, 9.69, 13.95], [10.0, 7.893, 5.654], [8.78, 8.806, 6.235], [1.588, 0.131, 10.34], [7.026, 10.352, 9.09], [6.108, 3.73, 11.159], [2.93, 3.809, 12.737], [10.055, 8.767, 14.812], [2.698, 3.707, 11.143], [5.224, 0.85, 7.107], [3.758, 9.966, 8.793], [1.19, 1.1, 14.075], [4.305, 5.606, 10.099], [0.204, 5.249, 5.298], [0.657, 6.54, 7.536], [2.707, 9.524, 9.973], [5.748, 2.313, 6.586], [9.432, 0.267, 10.105], [0.81, 8.089, 17.836], [9.129, 0.594, 17.806], [7.91, 2.623, 23.697], [7.729, 2.251, 16.112], [5.677, 2.529, 16.448], [4.833, 4.237, 19.649], [4.931, 8.073, 19.603], [4.78, 3.95, 15.398], [3.209, 7.545, 18.759], [2.66, 6.128, 23.69], [10.044, 7.801, 19.56], [10.352, 2.626, 23.639], [3.843, 9.906, 19.487], [7.912, 6.122, 23.692], [2.654, 9.627, 23.694], [10.306, 7.879, 21.683], [9.057, 7.875, 23.269], [6.066, 8.136, 17.979], [6.47, 9.623, 22.169], [6.194, 2.773, 20.053], [9.058, 0.872, 23.272], [3.128, 4.638, 18.695], [7.583, 4.37, 21.88], [6.918, 9.74, 16.134], [8.954, 9.504, 19.716], [3.804, 0.874, 23.27], [5.056, 0.873, 21.685], [7.585, 0.871, 21.883], [2.217, 2.736, 18.253], [5.057, 7.872, 21.683], [3.804, 7.876, 23.266], [3.806, 4.375, 23.271], [10.281, 0.752, 19.541], [6.301, 9.709, 19.988], [5.618, 1.395, 14.786], [1.221, 6.128, 22.163], [7.567, 9.683, 18.171], [5.851, 6.123, 19.876], [6.47, 6.122, 22.168], [7.584, 7.874, 21.881], [5.056, 4.373, 21.686], [10.308, 0.874, 21.684], [0.992, 9.506, 20.047], [10.353, 6.127, 23.637], [1.926, 6.1, 17.904], [8.75, 7.894, 17.567], [8.983, 2.452, 19.643], [2.334, 7.878, 21.875], [2.335, 0.877, 21.878], [4.11, 1.782, 17.44], [6.469, 2.62, 22.17], [5.603, 2.357, 12.807], [1.218, 9.628, 22.164], [1.808, 2.742, 16.28], [5.054, 1.064, 19.535], [10.348, 9.628, 23.639], [1.221, 2.626, 22.166], [2.659, 2.627, 23.695], [9.658, 2.826, 13.874], [1.401, 0.788, 18.23], [0.939, 6.177, 19.894], [6.563, 1.131, 18.117], [5.095, 9.623, 23.637], [9.057, 4.371, 23.267], [5.101, 2.623, 23.643], [5.103, 6.127, 23.643], [7.906, 9.623, 23.702], [2.335, 4.376, 21.88], [0.739, 4.283, 18.028], [9.931, 4.304, 19.553], [10.307, 4.372, 21.681], [2.313, 9.471, 18.272], [7.346, 6.093, 17.923], [2.952, 1.034, 15.165], [8.445, 0.133, 13.739], [3.675, 2.49, 19.829], [3.284, 9.628, 16.536], [10.129, 7.752, 16.262], [5.083, 8.554, 15.724], [1.443, 3.715, 13.407], [5.234, 5.401, 11.612], [8.855, 6.11, 19.603], [0.501, 6.14, 16.307], [5.616, 4.482, 17.645], [10.361, 4.101, 15.837], [8.639, 4.161, 17.742], [8.211, 2.259, 17.951], [4.034, 4.977, 12.963], [7.462, 0.669, 15.108], [8.435, 8.143, 12.786], [3.428, 6.062, 16.471], [10.45, 9.738, 12.299]]}, "structure_after_r2SCAN": {"cell_angstrom": [10.5, 10.5, 29.0], "elements": "Si Si O O O O Si Si O Si Si Si O O Si O O O O O Si Si Si O Si Si O O Si Si O Si O O O O O Si Si O O O O O O O O O O O Si O Si O O O Si O O O Si O O O O O O O O Si Si O O O O O Hf Hf Hf O O O Hf O O O O O Hf O Hf O Hf O O O O Hf O O Hf O Hf Hf Hf O O Hf Hf O Hf O O O O O Hf O O O O O Hf Hf Hf O Hf O Hf O O O O O O Hf O O O O O Hf O Hf Gd Gd O O O Ga Gd O Ga O O O Gd O Ga O Ga O O O", "tags": "11101110100010000010101010011111000100001110011001001010010111100110010111211111121212222121212112221222111211222212111221212112221111222222112111111111111111111111", "positions_angstrom": [[0.273, 0.443, 10.991], [8.207, 0.983, 9.269], [1.835, 5.674, 9.595], [2.651, 1.291, 7.294], [3.63, 9.161, 11.224], [6.749, 6.361, 12.116], [4.708, 9.786, 12.268], [8.625, 1.405, 6.185], [7.39, 2.991, 13.347], [2.862, 2.906, 7.224], [1.826, 6.92, 8.577], [10.411, 3.842, 6.135], [5.364, 0.679, 11.72], [6.499, 3.457, 7.458], [7.624, 4.631, 7.502], [4.256, 3.054, 6.303], [7.015, 5.874, 6.678], [8.949, 10.359, 5.762], [5.976, 8.77, 12.536], [7.37, 8.236, 5.636], [9.466, 9.503, 13.236], [3.783, 0.12, 7.332], [3.113, 4.713, 9.82], [3.461, 9.398, 6.3], [7.21, 7.877, 11.895], [7.291, 8.768, 8.842], [8.755, 1.414, 7.828], [8.971, 5.189, 14.202], [0.699, 2.402, 13.086], [7.637, 3.929, 10.389], [1.249, 3.039, 19.664], [5.163, 5.654, 15.904], [2.096, 7.242, 5.431], [6.136, 8.044, 7.952], [7.091, 1.838, 5.698], [6.242, 6.818, 15.62], [9.135, 4.276, 7.048], [0.604, 6.722, 5.919], [6.324, 7.329, 6.489], [3.176, 3.6, 8.683], [3.845, 2.757, 13.234], [0.388, 1.964, 11.568], [7.7, 2.337, 10.013], [7.843, 4.937, 9.066], [9.776, 2.42, 5.553], [7.428, 8.113, 10.302], [1.741, 8.284, 9.45], [1.421, 3.504, 6.718], [3.222, 7.095, 7.754], [8.721, 4.281, 11.563], [3.409, 7.758, 6.276], [8.639, 8.682, 7.883], [8.667, 3.999, 13.193], [4.869, 7.239, 5.767], [4.125, 9.971, 13.755], [10.0, 7.893, 5.654], [8.78, 8.806, 6.235], [1.67, 0.206, 10.226], [7.026, 10.352, 9.09], [6.123, 3.886, 11.162], [3.02, 4.063, 12.679], [10.196, 9.14, 14.621], [2.875, 3.763, 11.104], [5.224, 0.85, 7.107], [3.758, 9.966, 8.793], [1.375, 1.241, 13.908], [4.416, 5.652, 9.965], [0.204, 5.249, 5.298], [0.657, 6.54, 7.536], [2.703, 9.507, 9.929], [5.748, 2.313, 6.586], [9.457, 0.357, 10.062], [1.137, 8.46, 17.531], [9.431, 1.048, 17.475], [8.202, 3.051, 23.332], [7.943, 2.686, 15.833], [5.923, 2.857, 16.128], [5.141, 4.639, 19.304], [5.263, 8.487, 19.245], [5.204, 4.315, 15.005], [3.531, 7.915, 18.46], [2.952, 6.556, 23.326], [10.336, 8.203, 19.228], [10.644, 3.054, 23.275], [4.153, 10.289, 19.223], [8.204, 6.55, 23.327], [2.946, 10.055, 23.33], [10.598, 8.306, 21.318], [9.349, 8.303, 22.905], [6.393, 8.58, 17.628], [6.762, 10.051, 21.805], [6.496, 3.177, 19.696], [9.35, 1.3, 22.907], [3.422, 5.04, 18.407], [7.875, 4.797, 21.515], [7.33, 10.2, 15.812], [9.284, 9.938, 19.362], [4.096, 1.302, 22.905], [5.348, 1.301, 21.32], [7.877, 1.298, 21.519], [2.522, 3.149, 17.965], [5.348, 8.3, 21.318], [4.096, 8.304, 22.902], [4.098, 4.803, 22.907], [10.588, 1.163, 19.182], [6.621, 10.121, 19.646], [5.735, 1.566, 14.601], [1.512, 6.556, 21.799], [7.885, 10.115, 17.829], [6.17, 6.537, 19.519], [6.762, 6.55, 21.804], [7.876, 8.302, 21.517], [5.348, 4.801, 21.322], [10.599, 1.302, 21.319], [1.289, 9.918, 19.717], [10.645, 6.555, 23.272], [2.268, 6.486, 17.569], [9.066, 8.305, 17.308], [9.31, 2.869, 19.327], [2.626, 8.306, 21.511], [2.627, 1.305, 21.514], [4.372, 2.176, 17.183], [6.761, 3.048, 21.805], [5.676, 2.376, 12.577], [1.51, 10.055, 21.8], [2.09, 3.119, 16.01], [5.324, 1.465, 19.198], [10.64, 10.055, 23.274], [1.513, 3.054, 21.802], [2.951, 3.055, 23.331], [9.818, 2.91, 13.761], [1.734, 1.163, 17.901], [1.241, 6.603, 19.561], [6.827, 1.525, 17.792], [5.387, 10.051, 23.272], [9.349, 4.799, 22.902], [5.393, 3.051, 23.279], [5.395, 6.555, 23.278], [8.197, 10.051, 23.338], [2.627, 4.804, 21.515], [1.057, 4.708, 17.714], [10.243, 4.726, 19.215], [10.599, 4.8, 21.317], [2.631, 9.83, 18.03], [7.64, 6.487, 17.585], [3.157, 1.267, 15.039], [8.554, 0.345, 13.328], [3.987, 2.911, 19.526], [3.678, 9.948, 16.364], [10.445, 8.11, 16.013], [5.482, 8.984, 15.364], [1.509, 3.881, 13.273], [5.227, 5.593, 11.577], [9.176, 6.513, 19.288], [0.838, 6.518, 15.943], [5.889, 4.84, 17.303], [10.662, 4.455, 15.532], [8.965, 4.574, 17.438], [8.476, 2.695, 17.657], [3.881, 5.411, 12.853], [7.773, 1.164, 14.713], [8.534, 8.265, 12.725], [3.728, 6.339, 16.153], [10.601, 9.792, 12.11]]}, "run_times": ["melt and quench of 2 cells with the learned potential PET-MAD, 64 runs (164 atoms): 2,057 to 6,006 s each on 4 vCPUs (AMD EPYC, Intel Xeon).", "r²SCAN relaxation in VASP, 128 runs (164 atoms): 803 to 10,857 s each on 16 vCPUs (AMD EPYC, Intel Xeon).", "HSE06 single point in VASP, 4 runs (164 atoms): 1,574 to 2,315 s each on 16 vCPUs (AMD EPYC, Intel Xeon)."]}